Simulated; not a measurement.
{"formula": "BiNi2Te2", "space_group": "P6_3/mmc", "property": "optical response and colour of a metal", "method": {"name": "r²SCAN+rVV10", "program": "dft", "known_error": "In our tests on 21 metals, its reflectance near 633 nm missed the measured one by 4 percentage points in the median, but by 19 to 28 in copper, TiN and AuAl₂, and in an earlier test by 38 in VN."}, "notes": ["The spectrum is that of independent particles, without local fields or spin–orbit coupling. The free electrons' damping isn't calculated, but taken as 0.1 eV. The transitions between bands are smeared by 0.1 eV, and their lifetimes, which would smooth peaks and dips, are left out.", "A reflectance is a flat surface's at normal incidence, and the colour is that of its mirror reflection in daylight. They and ε are means over polarisations. The film is free-standing and has that mean ε, and the sunlight is AM1.5G. The sphere is far smaller than the wavelength, and a value for a range is a mean over photon energy. The dip is the lowest clear local minimum from 390 to 750 nm, and its place is only rough.", "Local fields would change ε most for light polarised perpendicular to its layers.", "The lowest plasmon is taken as the first energy at which ε₁ rises through zero with an ε₂ under 2, or under 5 if that zero is sharp. The strongest peak of energy loss can lie far higher. Over 8 eV ε₁ often grazes zero, so the plasmon can be many eV wide, and another zero could have counted. Its energy hasn't been tested against measurement."], "values": {"unscreened_plasma_energy_of_free_electrons_eV": 3.9, "least_unscreened_plasma_energy_over_polarisations_eV": 2.84, "polarisation_of_plasmon_and_onset": "across c", "lowest_plasmon_eV": 17.38, "interband_onset_eV": null, "reflectance_percent": {"450 nm": 55, "550 nm": 54, "633 nm": 57, "650 nm": 57}, "permittivity_at_633_nm": {"ε1": -4.3, "ε2": 20}, "dip_in_reflectance": {"wavelength_nm": 520, "reflectance_percent": 53}, "interband_ε2": {"0.5 eV": 68, "0.75 eV": 55, "1 eV": 48, "1.25 eV": 27, "1.5 eV": 24, "2 eV": 18, "3 eV": 15, "5 eV": 8.1}, "plasmonic_quality_−ε1/ε2_at_633_nm": 0.22, "colour_CIELAB": {"L*": 79, "a*": 2, "b*": 0, "C*": 2}, "sunlight_absorbed_by_an_opaque_piece_percent": 39, "daylight_through_a_10_nm_film_percent": 27, "width_of_hyperbolic_range_eV": 0.0, "absorption_of_a_small_sphere_in_water_um2_per_um3": {"400 to 700 nm": 15, "700 to 1350 nm": 5.2}, "mean_interband_ε2_from_800_to_2500_nm": 42}, "structure": {"cell": {"a": 3.965, "c": 15.99}, "sites": [["Bi", "2c", "1/3", "2/3", 0.25], ["Ni", "4e", 0, 0, 0.1617], ["Te", "4f", "1/3", "2/3", 0.5906]], "relaxed_in": "r²SCAN+rVV10", "starting_structure": "a calculated one, made by putting other elements into a structure from the Materials Project or the Crystallography Open Database and relaxing it with the learned potential PET-OMat"}, "ground_state": {"method": "r²SCAN+rVV10", "program": "dft", "energy_above_hull_meV_per_atom": 10, "magnetic_order": "none"}, "notes_on_the_results": {"notes": ["The free electrons' plasma energy is 3.90 eV (4.3 across c and 2.8 along c). The plasmon is given for light polarised across c, where the crystal conducts best. That polarisation's ε₁ first rises through zero at 4.04 eV, but with an ε₂ of 6.0 that is too damped to count as a plasmon. The lowest zero that is sharp, or has little loss, is the plasmon at 17.38 eV.", "Up to 8 eV, the mean ε₂ of the transitions between bands has local peaks of 10 at 4.5 eV and 5.5 at 7.4 eV. For light polarised across c, the ε₂ of the transitions between bands is already over 1 at 0.3 eV, the lowest energy that is looked at, so no onset is given. A clear window, in which it stays under 1 just above the plasmon, is looked for only where the plasmon lies under 5 eV.", "At 633 nm, by axis, ε is −8.6 + 23i across c and 4.3 + 13i along c. Depending on the polarisation, it reflects 64% across c and 43% along c, a contrast of 21 points.", "Between 0.5 and 5 eV, a small sphere of it in water absorbs with its most prominent peak at 3.84 eV, where its cross-section for each volume is 59 μm² per μm³ and ε is −1.7 + 6.4i for the polarisation that absorbs most. The sphere's plasmon needs ε₁ near −3.5 and a small ε₂.", "From 1.58 eV to 2.73 eV, ε₁ is negative for one polarisation and positive for another, and that is the widest of several such stretches. But to count as hyperbolic it has to be larger in size than ε₂ in both, and no such range is 0.05 eV wide. Within that stretch it comes nearest at 2.08 eV, where ε is −8.8 + 19i across c and 6.8 + 14i along c."]}, "run_times": {"this_property": ["r²SCAN+rVV10 single point with independent-particle optics (10 atoms, 363 k-points, 167 bands, k·p interpolation between the k-points): 1.9 min on 4 vCPUs (AMD EPYC)."]}}